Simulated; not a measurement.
{"formula": "Eu3Mn2CmO8", "space_group": "Amm2", "property": "relaxed structure and formation energy", "method": {"name": "r²SCAN+U (U = 1.7 eV on Mn)", "program": "dft", "known_error": "On oxides and halides with a U in our tests, it missed measured formation enthalpies by 0.03 eV per atom and volumes by 1% on average."}, "notes": ["DFT took every step of the relaxation. No distortion of lower symmetry was looked for, except any that an order of spins or orbitals brings, so the crystal may be unstable against one.", "The values with spin–orbit coupling rest on a further run, with no atom moved and the spins started along c. All the others leave it out. With Pa to Cm we haven't tested the coupling's effect on the formation energy against measurement, and it can differ much between functionals and between programs.", "The hull is built from a list of measured and predicted phases of these elements, in the same method. Most of those were relaxed by a learned potential and then loosely by DFT, which in a few left the potential's cell as it was.", "The energies of the metals with a U, and of O₂, F₂ and Cl₂, each have a shift that is fitted to measured formation enthalpies.", "The density takes Cm's mass number as 247.", "The states at the Fermi level are averaged over about 0.1 eV.", "A label such as Eu1 counts that element's sites, in the structure's order.", "Our list of phases has no other structure of this formula, so none was compared.", "Nearly all the compounds of Cm from which the hull is built are copies of like elements' compounds, so a missing competing phase is likelier than usual.", "r²SCAN can make the volume of a compound of divalent Eu 5% too small. It also binds trivalent Eu too weakly, by about 0.6 eV for each Eu atom beyond its usual error, in our test against measurement.", "Curium has no stable isotope, so this crystal is radioactive.", "r²SCAN+U can choose the wrong magnetic order, or give one to a crystal that really has none."], "caution": "Some of these results are doubtful; see the notes after them.", "structure": {"cell": {"a": 5.347, "b": 5.347, "c": 12.707}, "sites": [["Eu", "2a", 0, 0, 0], ["Eu", "2a", 0, 0, 0.2878], ["Eu", "2b", 0.5, 0, 0.4994], ["Mn", "2a", 0, 0, 0.6424], ["Mn", "2b", 0.5, 0, 0.143], ["Cm", "2b", 0.5, 0, 0.7847], ["O", "2a", 0, 0, 0.4703], ["O", "2a", 0, 0, 0.8177], ["O", "2b", 0.5, 0, 0.3175], ["O", "2b", 0.5, 0, 0.9633], ["O", "8f", 0.2522, 0.2482, 0.6458]], "relaxed_in": "r²SCAN+U (U = 1.7 eV on Mn)", "before_relaxation": {"source": "a guess, made by putting other elements into another crystal's structure, with its cell estimated from like compounds, by learned potentials and a fit to DFT's volumes", "space_group": "Amm2", "cell": {"a": 5.381, "b": 5.385, "c": 12.425}, "sites": [["Eu", "2a", 0, 0, 0], ["Eu", "2a", 0, 0, 0.2868], ["Eu", "2b", 0.5, 0, 0.4991], ["Mn", "2a", 0, 0, 0.6418], ["Mn", "2b", 0.5, 0, 0.1428], ["Cm", "2b", 0.5, 0, 0.7834], ["O", "2a", 0, 0, 0.4711], ["O", "2a", 0, 0, 0.8165], ["O", "2b", 0.5, 0, 0.3169], ["O", "2b", 0.5, 0, 0.9655], ["O", "8f", 0.2525, 0.2475, 0.6463]]}}, "values": {"formation_energy_eV_per_atom": -2.948, "energy_above_hull_meV_per_atom": 17, "band_gap_eV": 0.0, "states_at_fermi_level_per_eV_per_atom": 0.89, "unenhanced_sommerfeld_coefficient_mJ_per_K2_per_mol_of_atoms": 2.1, "density_g_per_cm3": 8.6, "volume_Å3_per_atom": 12.98, "magnetic_order": "ferrimagnetic", "kind_of_order_is_decided_in_this_method": false, "net_moment_μB_per_formula_unit": 18.41, "formation_energy_with_spin_orbit_eV_per_atom": -2.949, "band_gap_with_spin_orbit_eV": 0.0, "states_at_fermi_level_with_spin_orbit_per_eV_per_atom": 1.3, "dimensions_of_bonding": 3, "is_polar": true, "nearest_neighbours_Å": {"Mn–O": 1.89, "Cm–O": 2.27, "Eu–O": 2.31}, "neighbours": {"Eu1, Eu2 and Eu3": "9 O (1 at 2.31 to 2.32 and 8 at 2.62 to 2.71 Å)", "Mn1 and Mn2": "6 O (4 at 1.89 and 2 at 2.19 to 2.28 Å) [MnO₆ octahedron, uneven bonds]", "Cm": "9 O (1 at 2.27, 4 at 2.58 and 4 at 2.71 Å)", "O1": "1 Mn at 2.19 Å and 5 Eu (1 at 2.32 and 4 at 2.70 Å)", "O2 and O3": "1 Mn at 2.22 to 2.23 Å, 3 Eu (1 at 2.31 to 2.32 and 2 at 2.70 Å) and 2 Cm at 2.71 Å", "O4": "1 Cm at 2.27 Å, 1 Mn at 2.28 Å and 4 Eu at 2.71 Å", "O5": "2 Mn at 1.89 Å (177° apart), 1 Cm at 2.58 Å and 3 Eu (1 at 2.62, 1 at 2.64 and 1 at 2.66 Å)"}, "shortest_distances_of_other_pairs_Å": {"Mn–Cm": 3.22, "Eu–Mn": 3.23, "Eu–Cm": 3.63, "Eu–Eu": 3.66, "Mn–Mn": 3.78}, "lowest_mixture_of_other_formulas": [{"formula": "Eu2MnO4", "space_group": "I4/mmm", "share_of_atoms": 0.75, "formation_energy_eV_per_atom": -2.912, "structure_is_by_analogy": true}, {"formula": "Cm2O3", "space_group": "Ia-3", "share_of_atoms": 0.179, "formation_energy_eV_per_atom": -3.588, "structure_is_by_analogy": true}, {"formula": "MnO", "space_group": "Fm-3m", "share_of_atoms": 0.071, "formation_energy_eV_per_atom": -1.97, "structure_is_from": "the Materials Project"}], "energy_above_that_mixture_meV_per_atom": 17}, "notes_on_the_results": {"notes": ["Two compounds that might be among its lowest competing phases, EuMn₂CmO₆ (structure by analogy, space group Pmc2_1, with 20 atoms in its primitive cell) and Eu₅Cm₁₁O₂₄ (structure by analogy, space group P1, with 40 atoms in its primitive cell), went uncalculated, so the energy above the hull may be too low.", "Through its 9 O, Eu1 shares faces with 5 Eu and 4 Mn, edges with 2 Eu and 2 Cm, and corners with 4 Eu, 1 Mn and 4 Cm. Through its 9 O, Eu2 shares faces with 1 Eu, 4 Mn and 4 Cm, edges with 4 Eu, and corners with 8 Eu and 1 Mn. Through its 9 O, Eu3 shares faces with 4 Eu, 4 Mn and 1 Cm, edges with 2 Eu and 2 Cm, and corners with 8 Eu and 1 Mn. Through its 6 O, Mn1 shares faces with 6 Eu and 2 Cm, and corners with 2 Eu and 4 Mn (Mn–O–Mn 177°). Through its 6 O, Mn2 shares faces with 6 Eu and 2 Cm, and corners with 1 Eu, 4 Mn (Mn–O–Mn 177°) and 1 Cm. Through its 9 O, Cm shares faces with 5 Eu and 4 Mn, edges with 4 Eu, and corners with 4 Eu, 1 Mn and 4 Cm.", "The formation energy is relative to distorted bcc Eu (antiferromagnetic in r²SCAN), Mn's fitted energy, antiferromagnetic distorted double hcp Cm and O₂'s fitted energy.", "The relaxed crystal is itself among the listed phases, one built by analogy with a form of Sr₃NdMn₂O₈.", "Its Eu has a moment of about 6 μB, which marks it as trivalent, or nearly so. The real trivalent ion has no moment in its ground state, since its orbital moment, which is left out here, cancels its spin. r²SCAN+U also puts its one empty majority-spin 4f level at or just above the Fermi level, which closes any real gap or makes it far too narrow.", "The magnetic order is undecided, since the lowest states are too close to rank with confidence.", "Occupations of the d shells' natural orbitals, out of 1 for each spin, with U = 1.7 eV on Mn: Mn1, majority 0.99 × 3, 0.96, 0.55 and minority 0.22, 0.16, 0.09, 0.07 × 2; Mn2, majority 0.99 × 3, 0.96, 0.56 and minority 0.22, 0.15, 0.10, 0.07 × 2.", "The electrons with a U may settle in several states, and this is the lowest that a search found in this cell. The magnetic order is in doubt, since the runs that ranked the orders may have filled the orbitals differently.", "It has no gap, as the valence and conduction bands overlap, by at least 0.66 eV. r²SCAN puts europium's filled 4f states too high, which often closes a gap, and then makes its magnetic order unreliable. In that functional the crystal's electrons nearly fill whole bands, so the real one may well be a semiconductor.", "Spin–orbit coupling's change in the states at the Fermi level is so large that it may come from a sharp peak in the density of states, and is then unreliable."]}, "run_times": {"relaxation_and_ground_state": ["r²SCAN+U single point, 28 runs (14 atoms, spin-polarised): from 1.8 min (36 k-points, light settings) to 25 min (120 k-points, light settings) on 4 vCPUs (Intel Xeon), summing to 3.2 h.", "r²SCAN+U single point, 27 runs (spin-polarised): from 52 s to 11 min (both of those: 28 atoms, 60 k-points, light settings) on 16 vCPUs, summing to 95 min.", "r²SCAN+U single point, 3 runs (spin-polarised): from 28 min (14 atoms, 504 k-points) to 42 min (28 atoms, 252 k-points) on 32 vCPUs (Intel Xeon), summing to 99 min.", "r²SCAN+U search for the lowest filling of the orbitals, 2 runs (14 atoms, 3×3×3 k-mesh, spin-polarised, light settings): 2.3 to 20 min each on 4 vCPUs (Intel Xeon).", "r²SCAN+U relaxation, 6 runs (spin-polarised): from 3.5 min (14 atoms, 200 k-points, 5 steps) to 68 min (28 atoms, 252 k-points, 9 steps) on 16 vCPUs, summing to 2.1 h.", "r²SCAN+U single point, with its SCF unconverged, 2 runs (spin-polarised): 14 min (14 atoms, 504 k-points) and 19 min (28 atoms, 252 k-points) on 16 vCPUs (Intel Xeon).", "r²SCAN+U relaxation, with its SCF unconverged (28 atoms, 252 k-points, spin-polarised): 18 min on 16 vCPUs (Intel Xeon).", "r²SCAN+U relaxation, with its SCF unconverged (28 atoms, 252 k-points, spin-polarised, 2 steps): 2.4 h on 32 vCPUs (Intel Xeon).", "r²SCAN+U single point with band energies, 2 runs (14 atoms, 504 k-points, spin-polarised): 27 min (bands at 16 k-points) and 33 min (bands at 207 k-points) on 32 vCPUs (Intel Xeon).", "r²SCAN+U single point with density of states (14 atoms, 162 k-points, 1,296-point k-mesh for the density of states, spin-polarised): 2.5 min on 16 vCPUs (Intel Xeon).", "r²SCAN+U+SOC single point with density of states (14 atoms, 162 k-points, 1,296-point k-mesh for the density of states): 8.1 min on 16 vCPUs (AMD EPYC).", "Together these used 252 vCPU-hours."]}}